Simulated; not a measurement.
{"material": "amorphous SiO₂/largely crystalline HfO₂ with an oxide layer of 75% Te and 25% La", "family": "dipole layers between amorphous silica and largely crystalline hafnia", "design": {"dopant": "Te", "codopant": "La", "share": 25}, "added_cations_1e14_per_cm2": {"La": 1.81, "Te": 5.44}, "method": "Learned potentials made this structure. NEP89 quenched the two films, and PET-MAD relaxed them, and then, with every mass set to 25 u, melted the middle of the stack at 5000 K, held it at 3200 K for 4.5 ps, cooled it to 1400 K in 9 ps and then to 100 K, and relaxed it. r²SCAN at 500 eV (PAW, Γ point, dipole correction) then relaxed it for up to 12 steps, towards 0.12 eV/Å. Atoms tagged 0 stayed where the potentials put them, and those tagged 2 moved as one body. The undoped stacks' and crystalline oxides' values were calculated beforehand in the DFT code, with the same PAW files. A threshold shift is the vacuum step of a blank, which is the same stack with a layer of HfO₂, less this stack's.", "check_against_measurements": "This method missed its check: for six elements, differences between mean shifts were 0.32 V off, where 0.25 was allowed and predicting no change gives 0.44. That supports a large change's direction, and not its size. The other quantities are unchecked. No measured shift was compared for Te.", "limits": "There is no silicon channel, gate metal or fixed charge, and the layer was put at the interface by hand. The potentials have no explicit long-range electrostatics. PET-MAD's energies favour large dipoles more than r²SCAN's do, so it probably exaggerates differences between layers. The slab's free faces can set its gap. The melt's height is fixed by an assumed volume for each oxide, which the added thickness mostly repeats.", "note": "This is one small glass. Its step scatters from glass to glass by 0.6 to 1.2 V, depending on the layer, so only the mean of many is a prediction. A state's shares are as the DFT code divides it among the atoms, and another division would give other shares.", "zero_of_the_shifts": "The blank only adds HfO₂ to HfO₂, which should shift nothing, yet its vacuum step lies 0.26 ± 0.05 V from that of the stack with no layer, for an unknown cause. So the zero of these shifts is unsure by about that much, and those from the blank were mostly more negative than the measured ones.", "threshold_shift_of_all_cells_V": {"mean": -0.716, "standard_error": 0.081, "cells": 128, "mean_from_the_stack_with_no_layer": -0.451}, "r2SCAN": {"vacuum_step_hafnia_less_silica_eV": -1.613, "slab_gap_eV": 3.266, "highest_filled_state_shares": {"O": 0.94, "Si": 0.04, "Hf": 0.0, "Te": 0.0, "La": 0.02}, "lowest_empty_state_shares": {"O": 0.45, "Si": 0.02, "Hf": 0.05, "Te": 0.47, "La": 0.01}, "threshold_shift_V": -0.248, "largest_force_left_eV_per_angstrom": 0.288, "dopants": {"La": {"effective_coordination_number": 4.87, "oxygen_bond_angstrom": 2.368, "share_of_its_oxygens_on_Si": 0.36, "share_of_its_oxygens_on_Hf": 0.45}, "Te": {"effective_coordination_number": 3.38, "oxygen_bond_angstrom": 1.935, "share_of_its_oxygens_on_Si": 0.15, "share_of_its_oxygens_on_Hf": 0.65}}, "Si_O_Si_bridges": 45, "oxygens_on_one_Si": 6, "O_O_bonds": 0}, "structure_from_the_learned_potentials": {"cell_angstrom": [10.5, 10.5, 30.0], "elements": "O O O O Si O Si O O O O O Si O O Si Si Si O Si Si O O O Si O Si O O Si O O O Si O O O O O Si Si O O Si O O O O O Si Si O O O O O O Si Si O Si O O O Si Si O O Si O O Si O Hf Hf O O O O O O O O O O O O Hf O O Hf Hf O O O Hf Hf O O Hf O Hf Hf O Hf Hf Hf Hf O O Hf O Hf O O O O O O O O O O Hf O O O O Hf Hf Hf Hf O O O O Hf O Hf O O Hf O O O O O O Te O O O O Te La Te O O O O Te Te O Te La O O", "tags": "01001111001000010100011011110001001000001110110010001011111100011010110121211222221112211222122211121112112111222212111121112122211212222221211111111111111111111111111", "positions_angstrom": [[7.958, 3.794, 7.701], [6.252, 8.514, 10.082], [5.118, 6.359, 5.4], [9.864, 5.05, 6.15], [3.207, 8.974, 9.66], [1.01, 3.449, 10.077], [4.313, 3.061, 10.138], [2.423, 9.336, 11.034], [9.252, 0.925, 7.852], [0.346, 1.408, 5.719], [8.696, 6.506, 10.523], [6.62, 9.999, 7.714], [1.799, 3.466, 8.663], [5.679, 4.941, 7.489], [5.818, 0.955, 5.541], [1.044, 8.678, 11.638], [1.825, 1.175, 6.396], [5.412, 7.253, 10.738], [1.164, 7.209, 6.607], [4.845, 2.131, 6.092], [5.746, 4.946, 5.857], [5.857, 3.514, 9.723], [6.802, 1.974, 12.373], [1.703, 10.051, 6.402], [1.721, 3.491, 11.544], [2.81, 5.976, 14.066], [5.834, 5.874, 13.239], [8.131, 3.846, 10.973], [5.318, 7.782, 7.73], [0.31, 5.913, 7.181], [3.46, 8.271, 6.056], [1.13, 4.7, 12.479], [8.858, 8.914, 8.881], [5.643, 9.071, 8.663], [3.941, 7.538, 10.067], [2.117, 8.838, 8.481], [7.311, 4.863, 5.392], [4.976, 3.59, 5.34], [1.847, 2.175, 7.684], [2.095, 8.552, 6.882], [9.487, 7.512, 9.504], [0.374, 9.963, 12.417], [7.98, 1.068, 10.093], [9.296, 1.217, 6.222], [0.117, 0.19, 17.129], [3.387, 3.615, 8.938], [4.357, 10.012, 8.981], [9.771, 6.56, 8.207], [1.218, 7.454, 12.704], [6.4, 3.652, 8.173], [5.002, 7.804, 6.13], [8.697, 2.614, 5.646], [0.241, 8.007, 10.411], [8.28, 0.032, 5.673], [10.458, 0.406, 10.113], [9.415, 1.806, 12.106], [3.33, 3.785, 11.417], [9.071, 0.13, 9.244], [8.004, 2.191, 11.354], [0.195, 5.968, 14.64], [6.719, 10.214, 6.077], [3.318, 1.574, 5.819], [5.481, 2.404, 7.602], [1.46, 1.935, 12.049], [0.192, 0.925, 11.667], [8.514, 4.124, 6.204], [4.406, 1.653, 10.853], [6.064, 8.851, 5.452], [7.662, 5.411, 11.142], [5.231, 7.152, 12.365], [1.253, 4.799, 7.914], [1.276, 6.01, 13.441], [6.344, 2.426, 22.836], [8.724, 9.451, 20.598], [7.809, 2.423, 24.229], [10.36, 2.377, 18.926], [7.586, 2.56, 18.844], [1.091, 5.926, 22.839], [1.091, 9.43, 22.836], [1.094, 2.429, 22.846], [9.067, 9.439, 22.638], [3.855, 7.68, 24.595], [7.624, 7.56, 20.717], [2.415, 4.198, 20.797], [4.903, 5.723, 19.018], [6.661, 4.171, 24.658], [3.818, 9.44, 22.64], [0.861, 0.453, 19.139], [5.027, 2.479, 18.996], [3.853, 4.178, 24.606], [5.231, 7.674, 23.129], [7.813, 5.923, 24.228], [6.726, 0.559, 17.116], [1.416, 7.678, 24.648], [9.069, 2.427, 22.647], [5.225, 0.676, 23.128], [6.261, 4.134, 19.425], [2.1, 9.302, 18.974], [10.166, 7.597, 21.022], [10.475, 0.679, 23.131], [4.952, 0.708, 20.962], [2.589, 2.696, 16.572], [3.546, 9.542, 20.447], [6.666, 7.674, 24.654], [3.526, 5.934, 20.509], [6.246, 0.752, 19.202], [7.814, 9.427, 24.225], [3.584, 2.512, 20.45], [10.208, 0.684, 20.936], [2.404, 0.839, 20.477], [2.563, 5.926, 24.225], [6.34, 9.425, 22.839], [2.562, 2.427, 24.233], [9.101, 4.178, 24.602], [10.102, 5.948, 19.003], [1.409, 0.676, 24.657], [8.632, 4.369, 15.976], [2.482, 7.709, 20.812], [5.009, 7.761, 20.79], [7.691, 0.773, 20.69], [9.1, 0.675, 24.603], [7.687, 4.131, 20.862], [10.22, 4.163, 20.925], [8.834, 5.856, 20.555], [6.658, 0.676, 24.654], [8.601, 8.775, 16.452], [3.851, 0.679, 24.602], [1.413, 4.18, 24.66], [10.478, 7.679, 23.126], [8.908, 2.426, 20.481], [0.941, 7.659, 19.365], [10.477, 4.175, 23.134], [3.846, 4.222, 15.909], [9.068, 5.929, 22.642], [9.105, 7.68, 24.595], [3.821, 5.924, 22.642], [2.562, 9.43, 24.223], [3.818, 2.431, 22.647], [5.225, 4.172, 23.133], [0.672, 7.784, 17.179], [6.342, 5.922, 22.843], [0.99, 4.319, 19.24], [10.089, 9.34, 19.194], [2.614, 0.886, 17.629], [2.3, 9.362, 15.682], [5.188, 4.434, 13.196], [7.399, 5.76, 12.742], [4.683, 9.856, 18.794], [9.833, 5.727, 16.415], [2.471, 3.107, 18.566], [2.144, 6.009, 18.988], [7.218, 9.388, 19.204], [0.675, 4.53, 17.075], [0.232, 9.186, 16.004], [9.414, 2.275, 16.527], [3.82, 6.051, 15.66], [6.243, 5.89, 10.417], [3.894, 1.356, 15.486], [4.974, 4.139, 21.016], [8.498, 0.686, 15.014], [7.312, 9.946, 15.699], [3.71, 10.249, 16.604], [5.51, 6.409, 14.831], [6.295, 7.555, 19.246], [4.74, 2.249, 13.033], [1.012, 2.376, 15.604], [7.428, 5.821, 18.95]]}, "structure_after_r2SCAN": {"cell_angstrom": [10.5, 10.5, 30.0], "elements": "O O O O Si O Si O O O O O Si O O Si Si Si O Si Si O O O Si O Si O O Si O O O Si O O O O O Si Si O O Si O O O O O Si Si O O O O O O Si Si O Si O O O Si Si O O Si O O Si O Hf Hf O O O O O O O O O O O O Hf O O Hf Hf O O O Hf Hf O O Hf O Hf Hf O Hf Hf Hf Hf O O Hf O Hf O O O O O O O O O O Hf O O O O Hf Hf Hf Hf O O O O Hf O Hf O O Hf O O O O O O Te O O O O Te La Te O O O O Te Te O Te La O O", "tags": "01001111001000010100011011110001001000001110110010001011111100011010110121211222221112211222122211121112112111222212111121112122211212222221211111111111111111111111111", "positions_angstrom": [[7.958, 3.794, 7.701], [6.243, 8.507, 10.079], [5.118, 6.359, 5.4], [9.864, 5.05, 6.15], [3.231, 8.959, 9.63], [1.05, 3.423, 10.09], [4.338, 3.026, 10.068], [2.474, 9.34, 11.002], [9.252, 0.925, 7.852], [0.346, 1.408, 5.719], [8.727, 6.506, 10.517], [6.62, 9.999, 7.714], [1.799, 3.466, 8.663], [5.679, 4.941, 7.489], [5.818, 0.955, 5.541], [1.138, 8.622, 11.604], [1.825, 1.175, 6.396], [5.413, 7.209, 10.674], [1.164, 7.209, 6.607], [4.845, 2.131, 6.092], [5.746, 4.946, 5.857], [5.878, 3.514, 9.717], [6.952, 1.91, 12.374], [1.703, 10.051, 6.402], [1.813, 3.424, 11.532], [2.869, 5.807, 14.228], [5.856, 5.846, 13.193], [8.17, 3.838, 10.928], [5.318, 7.782, 7.73], [0.31, 5.913, 7.181], [3.46, 8.271, 6.056], [1.264, 4.619, 12.492], [8.858, 8.914, 8.881], [5.643, 9.071, 8.663], [3.942, 7.506, 10.0], [2.117, 8.838, 8.481], [7.311, 4.863, 5.392], [4.976, 3.59, 5.34], [1.847, 2.175, 7.684], [2.095, 8.552, 6.882], [9.503, 7.51, 9.503], [0.432, 9.909, 12.371], [8.037, 1.043, 10.089], [9.296, 1.217, 6.222], [0.752, 0.175, 16.525], [3.396, 3.62, 8.897], [4.357, 10.012, 8.981], [9.771, 6.56, 8.207], [1.499, 7.392, 12.608], [6.4, 3.652, 8.173], [5.002, 7.804, 6.13], [8.697, 2.614, 5.646], [0.273, 7.972, 10.411], [8.28, 0.032, 5.673], [10.516, 0.352, 10.058], [9.554, 1.834, 12.016], [3.408, 3.723, 11.362], [9.099, 0.107, 9.228], [8.1, 2.188, 11.319], [0.191, 6.08, 14.385], [6.719, 10.214, 6.077], [3.318, 1.574, 5.819], [5.481, 2.404, 7.602], [1.558, 1.855, 12.004], [0.279, 0.872, 11.594], [8.514, 4.124, 6.204], [4.446, 1.59, 10.719], [6.064, 8.851, 5.452], [7.685, 5.402, 11.097], [5.196, 7.069, 12.28], [1.253, 4.799, 7.914], [1.46, 5.965, 13.398], [6.773, 2.356, 22.294], [9.194, 9.386, 20.051], [8.238, 2.354, 23.686], [10.665, 2.314, 18.333], [7.855, 2.424, 18.413], [1.52, 5.856, 22.297], [1.52, 9.361, 22.294], [1.523, 2.359, 22.303], [9.496, 9.369, 22.096], [4.284, 7.61, 24.053], [8.03, 7.496, 20.183], [2.826, 4.118, 20.243], [5.269, 5.654, 18.477], [7.09, 4.102, 24.116], [4.247, 9.37, 22.097], [1.337, 0.439, 18.584], [5.308, 2.406, 18.328], [4.282, 4.108, 24.063], [5.66, 7.604, 22.587], [8.243, 5.853, 23.685], [7.042, 0.373, 16.618], [1.845, 7.609, 24.106], [9.498, 2.357, 22.104], [5.654, 0.606, 22.586], [6.64, 4.059, 18.85], [2.511, 9.208, 18.492], [10.57, 7.582, 20.49], [10.904, 0.609, 22.588], [5.381, 0.658, 20.4], [3.651, 2.5, 16.369], [3.946, 9.435, 19.94], [7.096, 7.604, 24.112], [3.924, 5.836, 19.965], [6.688, 0.68, 18.68], [8.243, 9.358, 23.682], [3.983, 2.405, 19.933], [10.644, 0.636, 20.39], [2.827, 0.718, 20.008], [2.992, 5.856, 23.682], [6.77, 9.356, 22.297], [2.991, 2.358, 23.691], [9.53, 4.108, 24.06], [10.492, 5.9, 18.556], [1.839, 0.606, 24.115], [8.95, 4.188, 15.604], [2.891, 7.598, 20.29], [5.438, 7.688, 20.271], [8.118, 0.671, 20.193], [9.53, 0.606, 24.061], [8.083, 4.058, 20.306], [10.624, 4.078, 20.392], [9.195, 5.777, 20.046], [7.087, 0.606, 24.112], [9.106, 8.834, 15.912], [4.281, 0.609, 24.059], [1.842, 4.11, 24.118], [10.908, 7.609, 22.584], [9.288, 2.337, 19.93], [1.343, 7.592, 18.847], [10.906, 4.106, 22.592], [4.501, 4.337, 16.054], [9.497, 5.859, 22.1], [9.535, 7.61, 24.053], [4.25, 5.854, 22.1], [2.992, 9.361, 23.681], [4.248, 2.361, 22.105], [5.655, 4.103, 22.591], [1.033, 7.677, 16.702], [6.771, 5.852, 22.301], [1.347, 4.217, 18.711], [10.533, 9.331, 18.619], [3.274, 0.627, 17.19], [2.805, 9.156, 15.293], [5.23, 4.402, 13.197], [7.417, 5.763, 12.681], [5.13, 9.666, 18.297], [9.905, 5.693, 16.131], [2.714, 2.78, 18.166], [2.538, 5.905, 18.432], [7.662, 9.318, 18.684], [0.89, 4.561, 16.611], [0.744, 9.081, 15.498], [10.478, 2.381, 15.656], [4.029, 6.087, 15.71], [6.289, 5.881, 10.329], [4.709, 1.063, 15.184], [5.399, 4.023, 20.457], [9.063, 0.795, 14.646], [7.845, 10.019, 15.15], [4.319, 9.912, 16.204], [5.619, 6.498, 14.737], [6.712, 7.53, 18.71], [4.843, 2.168, 12.918], [2.226, 2.572, 15.136], [7.812, 5.745, 18.422]]}, "run_times": ["melt and quench of 2 cells with the learned potential PET-MAD, 64 runs (167 atoms): 2,096 to 5,328 s each on 4 vCPUs (AMD EPYC, Intel Xeon).", "r²SCAN relaxation, 128 runs (167 atoms): 142 to 1,165 s each on 16 vCPUs (AMD EPYC, Intel Xeon).", "HSE06 single point, 4 runs (167 atoms): 651 to 1,505 s each on 16 vCPUs (AMD EPYC, Intel Xeon)."]}